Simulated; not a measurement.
{"material": "amorphous Zn₄₆Mg₂₈Hf₂₁In₅ oxide", "family": "amorphous oxide semiconductors", "design": {"base": "Zn", "second": "In", "second_percent": 5, "third": "Mg", "third_percent": 28, "fourth": "Hf", "fourth_percent": 21}, "nominal_atomic_percent": {"Hf": 9.4, "In": 2.24, "Mg": 12.53, "O": 55.26, "Zn": 20.58}, "method": "One cell of this glass, which learned potentials quenched from the melt and DFT then relaxed. One cell's values scatter about the glass's. Springs kept the hot anions from pairing. So fast a quench leaves more disorder than a real glass has, and the composition may really crystallise or unmix. VASP then calculated the cells in r²SCAN+rVV10 at one k-point, without spin. A cell counts as relaxed if no force is over 0.15 eV/Å. A learned potential proposes how the ions follow a strain or a field, and directions in which it slides are pinned. That can leave one cell's modulus a fifth too high. The moduli are Voigt's averages, an upper bound. Neighbours are counted within 1.32 times the cation's usual distance to its three nearest anions, and their means are over the cations. The mean bond length averages each kind of bond's median. The formation energy is from the elements' crystals and molecules, whose runs had their own cutoff and k-meshes, with no correction. The electrons' responses are plain r²SCAN's. The spectrum is of independent electrons on a finer mesh, with the empty bands raised by HSE06's shift. Tauc's line is fitted where α is 30,000 to 200,000 per cm, and no gap is given where it ends well below the cells' lowest transitions. The index is at 633 nm, from ε∞ in a finite field, with that spectrum's dispersion.", "check_against_measurements": {"summary": "Against measurements on dense films and bulk glasses of oxides and oxynitrides, this method's mean error, and its root-mean-square error in a change, were: density 1% low and 5% (45 cases); Young's modulus 18% low and 21% (29 cases); index 1% high and 3% (34 cases); dielectric constant κ 3% low and 37% (76 cases); Tauc gap 13% low and 23% (31 cases, and 1 with no value). Over amorphous materials of all sorts, they were 1% high and 2% for 50 bond lengths, and 1% high and 13% for 53 coordination numbers. No formation energy or thermal conductivity was compared.", "properties": {"density": {"bar": "met", "least_change_taken_as_resolved": "12%"}, "Young's modulus": {"bar": "missed, with an error in a change of 21% (23% among films), against a bar of 11% and 64% for predicting no change", "least_change_taken_as_resolved": "26%"}, "refractive index": {"bar": "missed, with an error in a change of 4.1% among films, against a bar of 3.5% and 19% for predicting no change", "least_change_taken_as_resolved": "7%"}, "dielectric constant κ": {"bar": "missed, with an error in a change of 37% (45% among films), against a bar of 15% and 90% for predicting no change", "least_change_taken_as_resolved": "57%"}, "mean bond length": {"bar": "missed, with an error in a change of 2.7% among films, against a bar of 2% and 22% for predicting no change", "least_change_taken_as_resolved": "4%"}, "mean coordination number": {"bar": "missed, with an error in a change of 13% (15% among films), against a bar of 10% and 69% for predicting no change", "least_change_taken_as_resolved": "17%"}}}, "atoms_in_the_cell": {"Hf": 9, "In": 4, "Mg": 12, "O": 56, "Zn": 20}, "density_g_per_cm3": 6.138, "youngs_modulus_gpa": 93.12, "mean_coordination": 4.778, "mean_bond_length_angstrom": 2.043, "formation_energy_ev_per_atom": -2.434, "bulk_modulus_gpa": 77.707, "shear_modulus_gpa": 35.808, "failures": [], "structure_from_the_learned_potential": {"cubic_cell_side_angstrom": 10.746, "positions_angstrom": {"Hf": [[3.193, 10.66, 4.665], [7.596, 9.304, 7.967], [8.147, 10.226, 2.51], [7.278, 4.85, 6.219], [10.314, 5.132, 4.574], [4.759, 0.276, 7.629], [6.361, 2.417, 1.758], [9.341, 1.811, 7.216], [7.612, 4.175, 9.446]], "In": [[0.765, 8.283, 2.722], [10.193, 6.655, 7.624], [7.972, 7.815, 4.841], [10.288, 9.495, 10.615]], "Mg": [[7.694, 1.062, 9.841], [0.8, 0.696, 2.389], [5.563, 8.271, 2.646], [5.254, 6.549, 8.949], [4.385, 3.433, 6.768], [8.364, 7.0, 10.063], [5.557, 5.511, 4.036], [8.951, 2.347, 3.961], [3.302, 7.437, 0.176], [7.997, 4.801, 2.523], [1.697, 1.255, 9.841], [2.404, 9.331, 8.476]], "O": [[4.851, 0.775, 5.555], [2.365, 1.188, 3.423], [0.713, 1.843, 0.798], [8.641, 0.315, 8.287], [5.948, 4.158, 2.518], [5.618, 4.147, 5.475], [6.58, 2.646, 10.458], [9.434, 8.679, 3.342], [8.391, 2.942, 1.978], [1.322, 9.523, 4.441], [5.099, 2.147, 8.046], [6.89, 9.4, 3.995], [0.005, 3.198, 4.594], [8.854, 9.134, 6.278], [9.023, 6.263, 5.894], [4.532, 6.551, 2.763], [8.31, 3.554, 7.416], [6.755, 7.84, 9.179], [1.856, 7.02, 1.43], [0.6, 2.474, 8.126], [7.193, 6.61, 3.129], [6.383, 6.697, 5.703], [0.974, 9.813, 1.372], [1.031, 8.042, 7.361], [5.94, 9.424, 6.809], [0.013, 0.498, 6.396], [3.242, 4.769, 7.848], [4.482, 8.808, 0.845], [9.304, 5.467, 9.114], [2.672, 2.632, 6.016], [9.806, 7.562, 0.599], [3.424, 7.186, 5.74], [9.073, 2.646, 9.692], [8.334, 4.265, 4.495], [2.271, 4.169, 2.8], [8.766, 0.177, 0.569], [7.198, 8.838, 1.342], [3.524, 7.752, 8.887], [2.939, 2.769, 10.313], [4.344, 5.788, 10.526], [8.245, 1.381, 5.618], [4.835, 1.247, 1.152], [6.288, 10.546, 9.158], [1.019, 6.658, 4.097], [4.14, 9.524, 3.446], [0.605, 5.325, 6.481], [9.849, 5.553, 2.574], [6.976, 1.04, 3.056], [9.771, 0.602, 3.263], [9.324, 8.373, 8.814], [6.392, 5.115, 8.169], [1.11, 4.767, 10.513], [3.407, 0.238, 9.167], [7.376, 5.469, 0.287], [0.77, 10.297, 9.165], [2.892, 10.315, 6.738]], "Zn": [[1.657, 7.883, 5.477], [8.552, 7.342, 2.025], [6.641, 0.422, 4.981], [1.619, 3.892, 7.099], [9.602, 2.101, 0.81], [5.988, 9.138, 10.519], [2.7, 6.015, 2.948], [1.717, 1.195, 6.898], [4.01, 10.438, 1.715], [4.589, 1.863, 9.998], [0.258, 5.924, 1.027], [5.015, 8.018, 5.99], [5.499, 5.577, 1.249], [10.152, 10.225, 4.847], [10.514, 9.638, 7.558], [3.029, 4.589, 9.773], [2.798, 6.6, 7.474], [1.937, 3.351, 1.156], [1.938, 2.946, 4.21], [10.629, 3.846, 9.421]]}}, "structure_relaxed_by_dft": {"cubic_cell_side_angstrom": 10.726, "positions_angstrom": {"Hf": [[3.178, 10.667, 4.654], [7.581, 9.277, 7.95], [8.128, 10.211, 2.51], [7.262, 4.843, 6.217], [10.293, 5.123, 4.565], [4.753, 0.264, 7.607], [6.322, 2.409, 1.763], [9.347, 1.811, 7.236], [7.612, 4.168, 9.43]], "In": [[0.742, 8.286, 2.708], [10.188, 6.629, 7.62], [7.963, 7.791, 4.824], [10.261, 9.496, 10.596]], "Mg": [[7.675, 1.055, 9.826], [0.799, 0.711, 2.381], [5.535, 8.281, 2.63], [5.248, 6.545, 8.917], [4.377, 3.392, 6.735], [8.357, 6.987, 10.05], [5.547, 5.505, 4.027], [8.927, 2.353, 3.964], [3.298, 7.403, 0.18], [7.976, 4.789, 2.506], [1.695, 1.259, 9.843], [2.39, 9.297, 8.457]], "O": [[4.838, 0.781, 5.552], [2.404, 1.203, 3.347], [0.71, 1.862, 0.798], [8.629, 0.298, 8.283], [5.919, 4.148, 2.526], [5.608, 4.139, 5.463], [6.577, 2.648, 10.445], [9.402, 8.676, 3.328], [8.349, 2.926, 1.977], [1.31, 9.545, 4.414], [5.12, 2.137, 8.026], [6.866, 9.376, 3.991], [0.006, 3.188, 4.591], [8.839, 9.119, 6.26], [9.004, 6.245, 5.903], [4.523, 6.558, 2.761], [8.307, 3.553, 7.412], [6.746, 7.82, 9.166], [1.852, 7.028, 1.433], [0.604, 2.458, 8.125], [7.181, 6.58, 3.133], [6.364, 6.688, 5.695], [0.988, 9.819, 1.354], [1.04, 8.018, 7.361], [5.935, 9.402, 6.789], [0.024, 0.5, 6.399], [3.245, 4.737, 7.801], [4.453, 8.79, 0.847], [9.306, 5.451, 9.121], [2.674, 2.562, 6.004], [9.796, 7.564, 0.603], [3.402, 7.156, 5.686], [9.06, 2.621, 9.656], [8.319, 4.261, 4.487], [2.261, 4.188, 2.816], [8.733, 0.174, 0.576], [7.172, 8.816, 1.344], [3.514, 7.723, 8.863], [2.946, 2.761, 10.306], [4.354, 5.773, 10.495], [8.254, 1.376, 5.622], [4.827, 1.209, 1.137], [6.271, 10.526, 9.135], [0.987, 6.671, 4.098], [4.124, 9.502, 3.462], [0.61, 5.302, 6.466], [9.827, 5.541, 2.561], [6.948, 1.033, 3.058], [9.748, 0.617, 3.245], [9.304, 8.347, 8.793], [6.397, 5.12, 8.162], [1.133, 4.773, 10.484], [3.375, 0.26, 9.117], [7.39, 5.456, 0.308], [0.775, 10.284, 9.152], [2.899, 10.243, 6.709]], "Zn": [[1.648, 7.913, 5.467], [8.519, 7.315, 2.005], [6.634, 0.424, 4.98], [1.616, 3.851, 7.067], [9.575, 2.103, 0.815], [5.965, 9.135, 10.504], [2.687, 6.043, 2.983], [1.736, 1.143, 6.955], [3.919, 10.412, 1.71], [4.598, 1.855, 9.972], [0.266, 5.911, 1.026], [4.993, 8.031, 5.901], [5.494, 5.578, 1.253], [10.103, 10.237, 4.854], [10.484, 9.615, 7.546], [3.042, 4.574, 9.729], [2.789, 6.568, 7.428], [1.965, 3.359, 1.169], [1.945, 2.931, 4.204], [10.621, 3.838, 9.422]]}}, "run_times": ["melt and quench on the learned potential PET-MAD-S 1.6 (with VASP's single points, to correct its pressure), 6 runs (96 to 103 atoms): 2,488 to 3,713 s each on 16 vCPUs (AMD EPYC).", "r²SCAN+rVV10 relaxation in VASP, 6 runs (96 to 103 atoms): 841 to 1,948 s each on 16 vCPUs (AMD EPYC, Intel Xeon).", "r²SCAN response to a field in VASP, 4 runs (98 to 103 atoms): 982 to 2,093 s each on 16 vCPUs (AMD EPYC, Intel Xeon).", "r²SCAN+rVV10 force constants in VASP, 4 runs (98 to 103 atoms): 1,333 to 2,052 s each on 16 vCPUs (AMD EPYC, Intel Xeon).", "r²SCAN+rVV10 elastic constants in VASP, 6 runs (96 to 103 atoms): 2,328 to 3,596 s each on 16 vCPUs (AMD EPYC, Intel Xeon).", "HSE06 levels in VASP, 4 runs (98 to 103 atoms): 169 to 333 s each on 16 vCPUs (AMD EPYC, Intel Xeon).", "r²SCAN optical spectrum in VASP, 4 runs (98 to 103 atoms): 1,111 to 1,311 s each on 16 vCPUs (AMD EPYC, Intel Xeon)."]}